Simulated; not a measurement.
{"formula": "Co2Rh3Pt4", "space_group": "C2/m", "property": "Bader charges", "method": {"name": "r²SCAN, with Bader's analysis of the density", "program": "our DFT code", "known_error": "In our tests on over 100 crystals, our DFT code's and VASP's mean charges of an element differed by 0.01 e in the median, and by about 0.3 e at most, in perchlorates, where our DFT code's match a calculation with all the electrons."}, "notes": ["Sites are numbered by element in the order of the structure's list, and are given only where an element's atoms differ by 0.05 e or more.", "A Bader charge is not an oxidation state: in a salt it's usually smaller, and in an alloy it also counts how the atoms share the space.", "Our own script averages the atoms' charges, and gives any maximum of the density on a bond between two like atoms of a non-metal or metalloid to those atoms.", "Electrons between the atoms, as in an electride, count as an atom's unless the density has a maximum there.", "The values leave out spin–orbit coupling.", "The remaining notes are on the crystal's structure and ground state.", "r²SCAN puts the magnetic metals Cr, Fe and Co too low in energy beside many of their compounds, so one that has been made can seem unstable, most of all where that element is among its competing phases.", "The magnetic orders were compared without spin–orbit coupling, which is strong on Rh, and can change which is lowest.", "r²SCAN can give a metal moments that are too large, or that the real one lacks, and can choose the wrong order."], "structure": {"cell": {"a": 8.624, "b": 3.855, "c": 8.114, "beta": 109.78}, "sites": [["Co", "4i", 0.3337, 0, 0.7737], ["Rh", "2a", 0, 0, 0], ["Rh", "4i", 0.3283, 0, 0.4464], ["Pt", "4i", 0.0024, 0, 0.6694], ["Pt", "4i", 0.334, 0, 0.1091]], "relaxed_in": "r²SCAN", "starting_structure": "a calculated one from the Alexandria database"}, "values": {"mean_charges_e": {"Co": 0.64, "Rh": 0.06, "Pt": -0.37}, "charges_of_unlike_sites_e": {"Rh1": 0.1, "Rh2": 0.05}, "mean_basin_volumes_Å3": {"Co": 10.0, "Rh": 14.0, "Pt": 16.2}}, "ground_state": {"method": "r²SCAN", "program": "our DFT code", "energy_above_hull_meV_per_atom": 35, "magnetic_order": "ferromagnetic"}, "run_times": {"this_property": ["Our DFT code, r²SCAN single point with Bader charges (9 atoms, 675 k-points, spin-polarised): 1.7 min on 16 vCPUs (AMD EPYC)."]}}